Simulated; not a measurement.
{"formula": "Ba2TiMoO6", "space_group": "I4/mmm", "property": "effective masses", "method": {"name": "r²SCAN+U without spin–orbit coupling or phonons, as the bare bands' conductivity masses, averaged over each edge's carriers at 300 K", "program": "The DFT code and BoltzTraP2 26.3.1"}, "notes": ["A carrier's mass is the harmonic mean over directions.", "The distance to the next band is the least at one k-point, among the states within 0.1 eV of the edge.", "The moments are held in their order, which a real crystal may have lost at 300 K. Another order, even of nearly the same energy, can halve or double a heavy mass.", "Values are capped at 50 mₑ. A heavier mass is only rough, and the interpolation's noise can make it far too light.", "These masses can depend strongly on the U, and with the same U two codes differed by a quarter in one of our tests. Real carriers in such a crystal may hop as small polarons, which are left out.", "The remaining notes are on the crystal's structure and ground state.", "The gap in r²SCAN+U may be too narrow, but a U on Mo or W can also open a gap in a crystal that is really a metal.", "r²SCAN+U can choose the wrong magnetic order, or give one to a crystal that really has none.", "With a U, an order of the d orbitals can distort a crystal far more than it really does."], "caution": "Some of these results are doubtful; see the notes after them.", "values": {"electron_mass_mₑ": 0.6, "electron_masses_by_direction_mₑ": {"in the ab plane": 0.4, "along c": "over 50"}, "electron_density_of_states_mass_mₑ": 1.6, "effective_density_of_conduction_states_at_300_K_per_cm3": 5e+19, "distance_to_the_next_conduction_band_of_its_spin_eV": 0.65, "hole_mass_mₑ": 4.0, "hole_masses_by_direction_mₑ": {"in the ab plane": 5.2, "along c": 2.8}, "hole_density_of_states_mass_mₑ": 10, "effective_density_of_valence_states_at_300_K_per_cm3": 8.1e+20, "distance_to_the_next_valence_band_of_its_spin_eV": 0.0}, "structure": {"cell": {"a": 5.681, "c": 8.179}, "sites": [["Ba", "4d", 0, 0.5, 0.25], ["Ti", "2a", 0, 0, 0], ["Mo", "2b", 0, 0, 0.5], ["O", "4e", 0, 0, 0.241], ["O", "8h", 0.2487, 0.2487, 0]], "relaxed_in": "r²SCAN+U (U = 1.4 eV on Ti and 2.7 eV on Mo)", "starting_structure": "a calculated one from the Open Quantum Materials Database"}, "ground_state": {"method": "r²SCAN+U", "program": "dft", "energy_above_hull_meV_per_atom": 6, "magnetic_order": "antiferromagnetic"}, "notes_on_the_results": {"notes": ["Electrons: 0.40 mₑ in the ab plane and 7800 along c, with a harmonic mean of 0.60. Their density-of-states mass, with all bands and valleys, is 1.59 mₑ. At the edge's own wavevector, the next band of its spin lies 0.67 eV higher. Among the states within 0.1 eV of the edge, that vertical distance falls to about 0.65 eV.", "The real crystal may be a metal, without these band edges.", "The magnetic cell is twice as large as the crystal's primitive cell. That folds the bands, so the next band can be the same one, brought from another wavevector.", "The remaining notes are on the crystal's structure and ground state.", "The crystal's relaxation began in space group Fm-3m with 10 atoms in the primitive cell, and didn't keep that symmetry."], "on_the_method": {"known_error": "We have no test on magnets or on bands as narrow as its holes', whose masses depend strongly on the functional and the U, and whose real carriers often hop as small polarons."}}, "run_times": {"this_property": ["r²SCAN+U single point with band energies, 6 runs (20 atoms, 150 k-points, spin-polarised): from 19 s (bands at 30 k-points) to 74 s (bands at 320 k-points) on 16 vCPUs (AMD EPYC), summing to 3.7 min.", "BoltzTraP2, band interpolation and Boltzmann transport (20 atoms, 6 bands, 524 irreducible k-points): 16 s on 4 vCPUs (AMD EPYC).", "Together these used 61 vCPU-minutes."]}}